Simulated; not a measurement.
{"formula": "Sc8Ru2Pt", "space_group": "Imm2", "property": "optical response and colour of a metal", "method": {"name": "r²SCAN", "program": "dft", "known_error": "In our tests on 21 metals, its reflectance near 633 nm missed the measured one by 4 percentage points in the median, but by 19 to 28 in copper, TiN and AuAl₂, and in an earlier test by 38 in VN."}, "notes": ["The spectrum is that of independent particles, without local fields or spin–orbit coupling. The free electrons' damping isn't calculated, but taken as 0.1 eV. The transitions between bands are smeared by 0.1 eV, and their lifetimes, which would smooth peaks and dips, are left out.", "A reflectance is a flat surface's at normal incidence, and the colour is that of its mirror reflection in daylight. They and ε are means over polarisations. The film is free-standing and has that mean ε, and the sunlight is AM1.5G. The sphere is far smaller than the wavelength, and a value for a range is a mean over photon energy. The dip is the lowest clear local minimum from 390 to 750 nm, and its place is only rough.", "The lowest plasmon is taken as the first energy at which ε₁ rises through zero with an ε₂ under 2, or under 5 if that zero is sharp. The strongest peak of energy loss can lie far higher. Over 8 eV ε₁ often grazes zero, so the plasmon can be many eV wide, and another zero could have counted. Its energy hasn't been tested against measurement."], "values": {"unscreened_plasma_energy_of_free_electrons_eV": 1.73, "least_unscreened_plasma_energy_over_polarisations_eV": 1.2, "polarisation_of_plasmon_and_onset": "along a", "lowest_plasmon_eV": 12.28, "interband_onset_eV": null, "reflectance_percent": {"450 nm": 46, "550 nm": 48, "633 nm": 51, "650 nm": 51}, "permittivity_at_633_nm": {"ε1": 4.1, "ε2": 20}, "dip_in_reflectance": {"wavelength_nm": 460, "reflectance_percent": 46}, "interband_ε2": {"0.5 eV": 50, "0.75 eV": 25, "1 eV": 15, "1.25 eV": 22, "1.5 eV": 27, "2 eV": 19, "3 eV": 17, "5 eV": 8.2}, "colour_CIELAB": {"L*": 75, "a*": 1, "b*": 2, "C*": 2}, "sunlight_absorbed_by_an_opaque_piece_percent": 49, "daylight_through_a_10_nm_film_percent": 25, "width_of_hyperbolic_range_eV": 0.0, "absorption_of_a_small_sphere_in_water_um2_per_um3": {"400 to 700 nm": 13, "700 to 1350 nm": 4.4}, "mean_interband_ε2_from_800_to_2500_nm": 24}, "structure": {"cell": {"a": 4.728, "b": 14.651, "c": 6.421}, "sites": [["Sc", "2a", 0, 0, 0], ["Sc", "2b", 0, 0.5, 0.1977], ["Sc", "4d", 0, 0.1587, 0.6263], ["Sc", "4d", 0, 0.2085, 0.091], ["Sc", "4d", 0, 0.3908, 0.777], ["Ru", "4d", 0, 0.3301, 0.3938], ["Pt", "2a", 0, 0, 0.4084]], "relaxed_in": "r²SCAN", "starting_structure": "a calculated one from the Alexandria database"}, "ground_state": {"method": "r²SCAN", "program": "dft", "energy_above_hull_meV_per_atom": 26, "magnetic_order": "none"}, "notes_on_the_results": {"notes": ["The free electrons' plasma energy is 1.73 eV (2.4 along a, 1.3 along b and 1.2 along c). The plasmon is given for light polarised along a, where the crystal conducts best. That polarisation's ε₁ first rises through zero at 0.90 eV, but with an ε₂ of 16 that is too damped to count as a plasmon. The lowest zero that is sharp, or has little loss, is the plasmon at 12.28 eV.", "Up to 8 eV, the mean ε₂ of the transitions between bands has a local peak of 27 at 1.5 eV. For light polarised along a, the ε₂ of the transitions between bands is already over 1 at 0.3 eV, the lowest energy that is looked at, so no onset is given. A clear window, in which it stays under 1 just above the plasmon, is looked for only where the plasmon lies under 5 eV.", "At 633 nm, depending on the polarisation, it reflects 48% along a, 53% along b and 51% along c, a contrast of 5 points.", "The absorption of a small sphere of it in water has no strong, clear peak between 0.5 and 5 eV, but rises to 65 μm² per μm³ by 5 eV. The sphere's plasmon needs ε₁ near −3.5 and a small ε₂.", "From 3.27 eV to 3.80 eV, ε₁ is negative for one polarisation and positive for another, and that is the widest of several such stretches. But to count as hyperbolic it has to be larger in size than ε₂ in both, and no such range is 0.05 eV wide. Within that stretch it comes nearest at 3.70 eV, where ε is −0.80 + 15i along a, 0.85 + 13i along b and −1.0 + 15i along c."]}, "run_times": {"this_property": ["r²SCAN single point with independent-particle optics (11 atoms, 243 k-points, 189 bands, k·p interpolation between the k-points): 2.4 min on 4 vCPUs (AMD EPYC)."]}}